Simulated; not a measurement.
{"formula": "Li3TlMg4F12", "space_group": "Im-3", "property": "Bader charges", "method": {"name": "r²SCAN, with Bader's analysis of the density", "program": "our DFT code", "known_error": "In our tests on over 100 crystals, our DFT code's and VASP's mean charges of an element differed by 0.01 e in the median, and by about 0.3 e at most, in perchlorates, where our DFT code's match a calculation with all the electrons."}, "notes": ["A Bader charge is not an oxidation state: in a salt it's usually smaller, and in an alloy it also counts how the atoms share the space.", "Our own script averages the atoms' charges, and gives any maximum of the density on a bond between two like atoms of a non-metal or metalloid to those atoms.", "The values leave out spin–orbit coupling.", "The remaining notes are on the crystal's structure and ground state.", "Without spin–orbit coupling, the gap in r²SCAN of a halide of Tl or Pb is typically about 10% too narrow.", "With spin–orbit coupling a gap in r²SCAN is usually too narrow, so it needn't be nearer the real one than the gap without."], "values": {"mean_charges_e": {"Li": 0.93, "Tl": 0.85, "Mg": 1.79, "F": -0.9}, "mean_basin_volumes_Å3": {"Li": 3.4, "Tl": 20.4, "Mg": 4.5, "F": 14.0}}, "structure": {"cell": {"a": 7.569}, "sites": [["Li", "6b", 0, 0.5, 0.5], ["Tl", "2a", 0, 0, 0], ["Mg", "8c", 0.25, 0.25, 0.25], ["F", "24g", 0, 0.1872, 0.3132]], "relaxed_in": "r²SCAN", "starting_structure": "a calculated one from the Alexandria database"}, "ground_state": {"method": "r²SCAN", "program": "our DFT code", "energy_above_hull_meV_per_atom": 55, "magnetic_order": "none"}, "run_times": {"this_property": ["Our DFT code, r²SCAN single point with Bader charges (20 atoms, 6×6×6 k-mesh): 16 s on 4 vCPUs (Intel Xeon)."]}}